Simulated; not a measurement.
{"formula": "Mn3O4", "space_group": "I4_1/amd", "property": "relaxed structure and ground state", "method": {"name": "PBEsol", "program": "VASP 6.6.1", "in_general": "The crystal is relaxed with density functional theory in VASP, a plane-wave PAW code, using PBEsol, a GGA functional, with spin. DFT starts from a learned potential's guess (PET-MAD or PET-OMat) where that lies near the starting structure, and from the starting structure too where the guess goes far. A few collinear magnetic orders are tried wherever a moment survives, and the relaxation keeps the starting symmetry unless such an order lowers it. All this is at 0 K, for perfectly ordered crystals, without zero-point energy, spin–orbit coupling, a Hubbard U or long-range dispersion forces. VASP gives the energies, forces and stresses, and our own optimiser moves the atoms and the cell, with the stress corrected for the finite cutoff."}, "caution": "Some of these results are doubtful; see the notes after them.", "values": {"volume_Å3_per_atom": 10.76, "density_g_per_cm3": 5.05, "formation_energy_eV_per_atom": -1.579, "band_gap_eV": 0.7, "least_direct_gap_eV": 0.73, "magnetic_order": "antiferromagnetic", "net_spin_moment_μB_per_formula_unit": 0.0, "largest_atomic_spin_moment_μB": 3.63}, "structure": {"origin_choice": 2, "cell": {"a": 5.687, "c": 9.312}, "sites": [["Mn", "4a", 0, 0.75, 0.125], ["Mn", "8d", 0, 0, 0.5], ["O", "16h", 0, 0.0244, 0.2561]], "relaxed_in": "PBEsol", "starting_structure": "a measured one from the Crystallography Open Database", "before_relaxation": {"space_group": "I4_1/amd", "origin_choice": 2, "cell": {"a": 5.769, "c": 9.46}, "sites": [["Mn", "4a", 0, 0.75, 0.125], ["Mn", "8d", 0, 0, 0.5], ["O", "16h", 0, 0.0277, 0.2592]]}}, "measured": ["Measured at 295 K: a = 5.769 Å and c = 9.460 Å (Baron et al., American Mineralogist 83, 786, 1998; COD 9001963). The relaxed volume is 4.3% smaller. In the measured cell, the relaxed fractional coordinates put every atom within 0.04 Å of its measured place."], "notes_on_the_results": {"notes": ["Relaxed Mn₃O₄: space group I4_1/amd, 14 atoms in the primitive cell, 10.76 Å³ per atom, 5.05 g/cm³", "Neighbours: Mn1 has 4 O at 1.98 Å [MnO₄ tetrahedron, angles 104 to 112°]. Mn2 has 6 O (4 at 1.92 and 2 at 2.28 Å) [MnO₆ octahedron, uneven bonds, angles 84 to 96°]. O has 4 Mn (2 at 1.92, 1 at 1.98 and 1 at 2.28 Å). The shortest Mn–Mn distance is 2.84 Å.", "Formation energy: −1.579 eV per atom, from α-Mn (space group I-43m, taken as ferrimagnetic, unlike the real metal) and O₂ molecules.", "Magnetism: antiferromagnetic, with no net moment. Spins are opposed in all of the Mn2–Mn2 pairs at 2.84 Å and in half at 3.08 Å. The spins form (110) layers 1.0 Å apart, two up and two down. The moments within atomic spheres, whose radii are about 0.4 of each atom's shortest bond and so grow with it, are Mn1 ±3.63, Mn2 ±3.00, O ±0.04 μB.", "This is the lowest state found from 16 collinear starts. On the structure relaxed from parallel spins, rougher runs with fewer k-points give the states these energies in meV per Mn, by the share of pairs that are opposed: this order (all of Mn2–Mn2 at 2.88 Å, half of Mn1–Mn2 at 3.42 Å and all of Mn1–Mn1 at 3.71 Å), −167; half of Mn2–Mn2 at 2.88 Å, 3/4 of Mn1–Mn2 at 3.42 Å and none of Mn1–Mn1 at 3.71 Å, −164; all of Mn2–Mn2 at 2.88 Å, half of Mn1–Mn2 at 3.42 Å and half of Mn1–Mn1 at 3.71 Å, −161; parallel, 0. With each relaxed and with the full k-points, this state lies 184 meV per Mn below parallel spins. The list leaves out further states, from −156 up. In the list, the state at 0 is a metal.", "By our own fit to the orders' energies, the couplings compete. So a non-collinear order, which this search leaves out, may be lower on the undistorted crystal, although this order's distortion can make up for that.", "This order strains the crystal by up to 0.8% and shifts atoms by up to 0.05 Å, which is averaged out in the structure above. Before that averaging, Mn2 has 6 O (4 at 1.89 to 1.94 and 2 at 2.27 to 2.29 Å).", "Band gap (PBEsol): 0.70 eV, indirect, from a point near k = (0.32, 0.32, 0) to a point near k = (0.5, 0.47, 0.29). The least direct gap is 0.73 eV, at a point near k = (0.5, 0.47, 0.29). Here k is in the reciprocal axes of the conventional cell."], "on_the_method": {"caveats": ["By our own fit to the orders' energies, the couplings compete. So a non-collinear order, which this search leaves out, may be lower on the undistorted crystal, although this order's distortion can make up for that."]}}, "run_times": {"this_calculation": ["VASP, PBEsol single point, 16 runs (14 atoms, spin-polarised): from 44 s (32 k-points, light settings) to 3.4 min (128 k-points) on 16 vCPUs, summing to 30 min.", "VASP, PBEsol single point, 7 runs (28 atoms, 64 k-points, spin-polarised): from 4.4 min to 5.5 min (both of those: light settings) on 32 vCPUs, summing to 34 min.", "The learned potential PET-OMat, finite-difference Hessian to precondition DFT's relaxation, 5 runs: from 10 s to 13 s (both of those: 14 atoms) on 4 vCPUs, summing to 59 s.", "VASP, PBEsol relaxation, 4 runs (14 atoms, spin-polarised): from 6.7 min to 8.5 min (both of those: 75 k-points, 5 steps) on 16 vCPUs, summing to 30 min.", "VASP, PBEsol relaxation (28 atoms, 36 k-points, spin-polarised, 5 steps): 13 min on 32 vCPUs (Intel Xeon).", "VASP, PBEsol single point with band energies (14 atoms, 128 k-points, bands at 293 k-points, spin-polarised): 18 min on 16 vCPUs (Intel Xeon).", "Together these used 46 vCPU-hours."]}}